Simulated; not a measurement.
{"formula": "In2CrTiF8", "space_group": "P-1", "property": "surface energy and band edges", "of": {"face": "(0 1 0)", "termination": "half a plane of In, with 2 F at 1.38 Å beneath it as cut"}, "method": {"name": "r²SCAN+U+rVV10 (U = 1 eV on Cr and 1.4 eV on Ti) on a slab, with HSE06 for the band edges that are marked so", "program": "dft", "known_error": "Magnets with a gap are untested, and on ten faces of other crystals ionisation energies were on average 0.8 eV too low in r²SCAN and 0.4 eV off in HSE06, and up to 1.7 and 1.1 too low. No slab in those tests had a U."}, "notes": ["The slab was started in the crystal's magnetic order, and no other was tried at the face.", "The moments are sizes, for each element's outermost atoms, however deep those lie. Each is within a sphere whose radius is about 0.4 of its atom's shortest bond, so a change in that bond at the face changes the value by that alone.", "The cut leaves half of one plane on each side, and a face that ends in a whole plane can have very different values.", "The cut breaks 14.7 In–F (2.49 to 2.67 Å) bonds per nm², for the two new faces together.", "In the slab's middle, the orbitals that have a U started from the crystal's own filling. Near its faces they went on from a thinner slab's, which had started from that too. The free atoms were slightly shaken. The outer ions' other fillings weren't searched, and one may lie lower.", "The slab is bare and stoichiometric. A learned potential (PET-OMat) chose its cut and starting positions, from which r²SCAN+U+rVV10 relaxed it, with its middle held. A reconstruction may have been missed.", "The remaining notes are on the crystal's structure and ground state.", "In our tests on five chlorides and bromides, the gap in r²SCAN with a U was up to 1.5 eV too narrow. We have tested no fluoride, whose gap may be several eV too narrow.", "r²SCAN+U+rVV10 can choose the wrong magnetic order, or give one to a crystal that really has none."], "caution": "Some of these results are doubtful; see the notes after them.", "values": {"surface_energy_J_per_m2": 0.28, "ionisation_energy_eV": 4.74, "electron_affinity_eV": 2.97, "ionisation_energy_hse06_eV": 4.87, "electron_affinity_hse06_eV": 2.36, "gap_at_face_eV": 1.77, "tensile_surface_stress_averaged_over_directions_N_per_m": 0.4, "outer_atoms_move_out_from_slab_middle_A": {"In": -0.34}, "moment_within_spheres_of_topmost_atoms_μB": {"Cr": 2.4, "Ti": 0.69}, "their_moment_within_spheres_in_the_crystal_μB": {"Cr": 2.41, "Ti": 0.69}}, "structure": {"cell": {"a": 5.033, "b": 7.09, "c": 5.421, "alpha": 106.63, "beta": 89.7, "gamma": 111.28}, "sites": [["In", "2i", 0.2744, 0.4983, 0.2421], ["Cr", "1d", 0.5, 0, 0], ["Ti", "1b", 0, 0, 0.5], ["F", "2i", 0.2162, 0.7213, 0.9373], ["F", "2i", -0.0047, 0.7203, 0.4334], ["F", "2i", 0.3666, 0.0867, 0.3315], ["F", "2i", 0.2366, 0.0831, 0.8422]], "relaxed_in": "r²SCAN+U+rVV10 (U = 1 eV on Cr and 1.4 eV on Ti)", "starting_structure": "a calculated one from the Alexandria database", "slab": {"atoms": 72, "thickness_A": 18.9, "surface_cell": {"a": 7.38, "b": 7.42, "gamma": 85.8}}}, "ground_state": {"method": "r²SCAN+U+rVV10", "program": "dft", "energy_above_hull_meV_per_atom": 0, "magnetic_order": "antiferromagnetic"}, "notes_on_the_results": {"notes": ["In HSE06 the crystal and the slab may have their open shells in different states, so its band edges are less sure.", "Another cut of this face gives 0.3 J/m².", "The remaining notes are on the crystal's structure and ground state.", "The crystal's strongest bonds, judged by their lengths, formed layers before its relaxation, and now form a three-dimensional network."]}, "run_times": {"this_property": ["The learned potential PET-OMat, first guess at the structure, which DFT may not use (24 atoms): 14 s on 4 vCPUs (AMD EPYC).", "The learned potential PET-OMat, screening and relaxations of candidate slabs, 4 runs: from 91 s (at most 96 atoms, 1 face) to 7.9 min (at most 96 atoms, 12 faces) on 16 vCPUs, summing to 17 min.", "r²SCAN+U+rVV10 relaxation in a fixed cell, 13 runs (spin-polarised): from 31 s (24 atoms, 36 k-points, 5 steps) to 11 min (48 atoms, 9 k-points, cell with vacuum, 13 steps) on 16 vCPUs, summing to 39 min.", "r²SCAN+U+rVV10 single point, 17 runs (spin-polarised): from 10 s (24 atoms, 36 k-points) to 4.1 min (72 atoms, 16 k-points, cell with vacuum) on 16 vCPUs, summing to 15 min.", "r²SCAN+U+rVV10 single point with band energies, 5 runs (spin-polarised): from 7 s (24 atoms, 3×3×3 k-mesh, bands at 1 k-point) to 6.8 min (72 atoms, 9 k-points, bands at 20 k-points, cell with vacuum) on 16 vCPUs, summing to 20 min.", "HSE06 single point with band energies (24 atoms, 3×3×3 k-mesh, bands at 3 k-points, spin-polarised): 46 s on 16 vCPUs (AMD EPYC).", "HSE06 single point, 4 runs (48 atoms, spin-polarised, cell with vacuum): from 47 min to 90 min (both of those: 9 k-points) on 16 vCPUs, summing to 5.0 h.", "Together these used 104 vCPU-hours.", "These runs were for 4 cuts of its faces together."]}}